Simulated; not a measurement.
{"formula": "Rb3AgCu2Cl8", "space_group": "C2/m", "property": "relaxed structure and formation energy", "method": {"name": "r²SCAN+U+rVV10 (U = 3 eV on Cu)", "program": "dft", "known_error": "On oxides, oxysalts and halides of mono- and divalent Cu in our tests, each left out of the fit of its elements' energies, it missed measured formation enthalpies by 0.02 eV per atom on average. Its competing phases and elements may have used any of our builds. Put on one zero, their energies agreed within 0.13 meV per atom in nine of ten, but about one magnetic run in fifty ended in another state."}, "notes": ["A learned potential took the relaxation's first steps, and DFT finished it. No distortion of lower symmetry was looked for, except any that an order of spins or orbitals brings, so the crystal may be unstable against one.", "The hull is built from a list of measured and predicted phases of these elements, in the same method. Most of those were relaxed by a learned potential and then loosely by DFT, which in a few left the potential's cell as it was.", "The energies of the metals with a U, and of O₂, F₂ and Cl₂, each have a shift that is fitted to measured formation enthalpies.", "A label such as Rb1 counts that element's sites, in the structure's order.", "The formation energy is relative to bcc Rb, fcc Ag, Cu's fitted energy and Cl₂'s fitted energy.", "Our list of phases has no other structure of this formula, so none was compared.", "In our tests on five chlorides and bromides, the gap in r²SCAN with a U was up to 1.5 eV too narrow.", "r²SCAN+U+rVV10 can choose the wrong magnetic order, or give one to a crystal that really has none.", "Where Cu is beyond divalent, the gap and the moments can be false: r²SCAN with a U gave both to LaCuO₃, whose films are paramagnetic metals (Wang et al., arXiv:2504.07369, 2025)."], "caution": "Some of these results are doubtful; see the notes after them.", "values": {"formation_energy_eV_per_atom": -1.348, "energy_above_hull_meV_per_atom": 54, "band_gap_eV": 0.27, "gap_is_direct": false, "least_direct_gap_eV": 0.43, "density_g_per_cm3": 3.34, "volume_Å3_per_atom": 27.54, "magnetic_order": "antiferromagnetic", "kind_of_order_is_decided_in_this_method": true, "net_moment_μB_per_formula_unit": 0.0, "dimensions_of_bonding": 3, "is_polar": false, "nearest_neighbours_Å": {"Cu–Cl": 2.16, "Ag–Cl": 2.5, "Rb–Cl": 3.14}, "neighbours": {"Rb1": "8 Cl (4 at 3.47, 2 at 3.56 and 2 at 3.61 Å)", "Rb2": "10 Cl at 3.14 to 3.65 Å", "Ag": "6 Cl (2 at 2.50 and 4 at 2.71 Å) [AgCl₆ octahedron, angles 84 to 96°]", "Cu": "4 Cl (1 at 2.16, 2 at 2.22 and 1 at 2.45 Å) [CuCl₄, with angles of 98, 99, 106 and 125°]", "Cl1 and Cl3": "1 Cu at 2.22 to 2.45 Å, 1 Ag at 2.50 to 2.71 Å (Cu–Cl–Ag 168 to 173°) and 4 Rb at 3.33 to 3.65 Å", "Cl2": "1 Cu at 2.16 Å and 2 Rb at 3.14 and 3.56 Å"}, "shortest_distances_of_other_pairs_Å": {"Rb–Cu": 3.86}, "lowest_mixture_of_other_formulas": [{"formula": "Rb3Cu2Cl7", "space_group": "Ccce", "share_of_atoms": 0.857, "formation_energy_eV_per_atom": -1.533, "structure_is_from": "the Materials Project"}, {"formula": "AgCl", "space_group": "Fm-3m", "share_of_atoms": 0.143, "formation_energy_eV_per_atom": -0.617, "structure_is_from": "the Materials Project"}], "energy_above_that_mixture_meV_per_atom": 54}, "structure": {"cell": {"a": 12.15, "b": 7.015, "c": 9.048, "beta": 90.39}, "sites": [["Rb", "2a", 0, 0, 0], ["Rb", "4i", 0.3338, 0, 0.3817], ["Ag", "2c", 0, 0, 0.5], ["Cu", "4i", 0.3369, 0, 0.8084], ["Cl", "4i", 0.1634, 0, 0.6689], ["Cl", "4i", 0.292, 0, 0.0393], ["Cl", "8j", 0.0799, 0.2614, 0.3076]], "relaxed_in": "r²SCAN+U+rVV10 (U = 3 eV on Cu)", "before_relaxation": {"source": "a calculated one from the Alexandria database", "space_group": "P-3m1", "cell": {"a": 7.141, "c": 9.307}, "sites": [["Rb", "1a", 0, 0, 0], ["Rb", "2d", "1/3", "2/3", 0.3693], ["Ag", "1b", 0, 0, 0.5], ["Cu", "2d", "1/3", "2/3", 0.7911], ["Cl", "2d", "1/3", "2/3", 0.0252], ["Cl", "6i", 0.1685, 0.8315, 0.6738]]}}, "notes_on_the_results": {"notes": ["The crystal's relaxation began in space group P-3m1 with 14 atoms in the primitive cell, and didn't keep that symmetry.", "Through its 6 Cl, Ag shares corners with 6 Cu. Through its 4 Cl, Cu shares corners with 3 Ag. That count leaves out Rb.", "Occupations of the d shells' natural orbitals, out of 1 for each spin, with U = 3 eV on Cu: Cu, majority 1.00 × 2, 0.99 × 3 and minority 1.00 × 2, 0.99, 0.98, 0.57.", "The electrons with a U may settle in several states, and this is the lowest that a search found in this cell.", "The band gap is indirect, from the zone-boundary point k = (0, 0, 0.5) to a point near k = (0.01, 0.59, 0.06). The least direct gap lies at the zone-boundary point k = (0, 0, 0.5). Here k is in the reciprocal axes of the conventional cell."]}, "run_times": {"relaxation_and_ground_state": ["The learned potential PET-MAD, first guess at the structure, which DFT may not use (14 atoms): 14 s on 4 vCPUs (AMD EPYC).", "r²SCAN+U+rVV10 single point, 2 runs (14 atoms, 36 k-points, spin-polarised): 46 s to 4.2 min each on 4 vCPUs.", "r²SCAN+U+rVV10 single point, 6 runs (spin-polarised): from 12 s (14 atoms, 72 k-points, light settings) to 32 s (28 atoms, 36 k-points, light settings) on 16 vCPUs, summing to 2.3 min.", "r²SCAN+U+rVV10 search for the lowest filling of the orbitals, 3 runs (spin-polarised, light settings): from 24 s (14 atoms, 9 k-points) to 93 s (28 atoms, 4 k-points) on 4 vCPUs, summing to 2.6 min.", "r²SCAN+U+rVV10 relaxation (14 atoms, 108 k-points, spin-polarised, 4 steps): 2.8 min on 16 vCPUs (AMD EPYC).", "r²SCAN+U+rVV10 single point, 2 runs (14 atoms, light settings): 13 s (72 k-points) and 17 s (64 k-points) on 4 vCPUs (Intel Xeon).", "r²SCAN+U+rVV10 single point, 34 runs (spin-polarised): from 6 s (14 atoms, 64 k-points, light settings) to 2.2 min (28 atoms, 144 k-points) on 16 vCPUs, summing to 15 min.", "r²SCAN+U+rVV10 relaxation, 3 runs (spin-polarised): from 40 s (14 atoms, 96 k-points, 7 steps) to 1.7 min (28 atoms, 48 k-points, 14 steps) on 16 vCPUs (Intel Xeon), summing to 3.1 min.", "r²SCAN+U+rVV10 single point with band energies, 2 runs (14 atoms, 96 k-points, spin-polarised): 51 s (bands at 33 k-points) and 57 s (bands at 114 k-points) on 16 vCPUs (Intel Xeon).", "Together these used 7.3 vCPU-hours."]}}